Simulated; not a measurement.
{"formula": "La6SeS5", "space_group": "C2/m", "property": "plasma frequency and Fermi velocity", "method": {"name": "r²SCAN+rVV10", "program": "The DFT code and BoltzTraP2 26.3.1", "known_error": "In our tests on 28 metals, its plasma frequencies missed the measured ones by 13% in the median and were mostly too high, most of all in the magnets Fe and FeSn, at 1.7 and 2.6 times the measured."}, "notes": ["BoltzTraP2 interpolated the bands from 12008 irreducible k-points. The sums over the Fermi surface are at 300 K, without spin–orbit coupling. The plasma frequency is Drude's, unscreened. All electrons are taken to have one mean free path λ, which isn't calculated. Correlations that make electrons heavier are left out."], "structure": {"cell": {"a": 7.23, "b": 12.52, "c": 7.232, "beta": 109.51}, "sites": [["La", "4i", 0.2549, 0, 0.7437], ["La", "8j", 0.2439, 0.3298, 0.7425], ["Se", "2a", 0, 0, 0], ["S", "2d", 0, 0.5, 0.5], ["S", "4g", 0, 0.3331, 0], ["S", "4h", 0, 0.1637, 0.5]], "relaxed_in": "r²SCAN+rVV10", "starting_structure": "a calculated one from the Alexandria database"}, "values": {"plasma_frequency_eV": 4.69, "rms_fermi_velocity_1e5_m_per_s": 6.07, "resistivity_times_mean_free_path_1e-16_ohm_m2": 14.5, "lowest_plasma_frequency_eV": 4.34, "highest_plasma_frequency_eV": 4.86, "resistivity_times_mean_free_path_along_best_axis_1e-16_ohm_m2": 13.6, "resistivity_times_mean_free_path_along_worst_axis_1e-16_ohm_m2": 16.1}, "ground_state": {"method": "r²SCAN+rVV10", "program": "dft", "energy_above_hull_meV_per_atom": 4, "magnetic_order": "none"}, "notes_on_the_results": {"notes": ["The plasma frequency is 4.86 eV along b, 4.85 at 7° from a and 4.34 at 7° from the normal to the ab plane, with a root mean square of 4.69. On their own k-mesh, these sums have 0.59 states per eV and atom at the Fermi level.", "The resistivity times λ is 13.6 × 10⁻¹⁶ Ω m² at 8° from a, 13.9 along b and 16.1 at 8° from the normal to the ab plane, with a harmonic mean of 14.5."]}, "run_times": {"this_property": ["r²SCAN+rVV10 single point with band energies, 20 runs (12 atoms, 160 k-points): from 16 s (bands at 77 k-points) to 1.8 min (bands at 1,550 k-points) on 16 vCPUs, summing to 21 min.", "BoltzTraP2, band interpolation and Boltzmann transport, 4 runs (12 atoms, 7 bands): from 4 s (77 irreducible k-points) to 13 s (1,550 irreducible k-points) on 4 vCPUs (Intel Xeon), summing to 29 s.", "BoltzTraP2, band interpolation and Boltzmann transport, 2 runs (12 atoms, 7 bands): 48 s (4,057 irreducible k-points) and 7.5 min (12,008 irreducible k-points) on 32 vCPUs.", "Together these used 10 vCPU-hours."]}}